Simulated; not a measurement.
{"material": "amorphous Al₆₀Zn₂₇P₁₃ oxide", "nominal_atomic_percent": {"Al": 24.05, "O": 59.92, "P": 5.21, "Zn": 10.82}, "how_its_cells_were_made": "The learned potential PET-MAD-S 1.6 cooled 6 melts of about 100 atoms (starting temperature 3000 to 3700 K) at 66 to 81 K/ps, with its pressure corrected to DFT's, to 45% of their starting temperature, and then to 300 K in a few ps. VASP, in r²SCAN+rVV10 without spin, then relaxed each glass's atoms and volume at 0 K. Springs kept the hot anions from pairing. So fast a quench leaves more disorder than a real glass has, and the composition may really crystallise or unmix.", "cell": "Number 2 of 6. One cell's values scatter about the glass's.", "atoms_in_the_cell": {"Al": 23, "O": 58, "P": 5, "Zn": 11}, "structure": {"method": "A learned potential's quench, last relaxed in r²SCAN+rVV10 by our DFT code.", "cubic_cell_side_angstrom": 10.467, "positions_angstrom": {"Al": [[1.51, 2.61, 0.84], [0.01, 5.55, 8.0], [4.92, 9.42, 0.98], [0.91, 7.83, 6.16], [3.71, 0.99, 10.22], [3.82, 9.12, 3.57], [7.94, 3.7, 3.52], [4.8, 4.67, 2.95], [8.53, 0.57, 7.85], [8.93, 6.39, 2.51], [9.7, 8.46, 8.73], [5.18, 3.19, 5.2], [5.99, 6.25, 5.74], [7.11, 1.22, 5.2], [1.89, 6.61, 3.24], [0.43, 2.63, 3.92], [10.21, 5.61, 5.0], [9.49, 1.32, 1.82], [6.65, 4.46, 0.86], [4.1, 3.23, 7.91], [3.33, 1.89, 2.71], [6.92, 8.73, 3.65], [6.99, 1.18, 0.04]], "O": [[9.2, 9.53, 7.36], [0.23, 7.28, 7.81], [3.69, 3.57, 6.24], [8.15, 0.45, 1.14], [0.11, 10.41, 2.02], [8.8, 5.22, 3.86], [6.55, 3.88, 2.54], [5.36, 8.87, 2.66], [10.2, 2.54, 0.78], [5.4, 5.01, 4.67], [5.4, 0.58, 0.44], [2.53, 8.18, 2.8], [1.69, 4.25, 0.19], [3.26, 9.82, 0.38], [7.32, 10.29, 4.25], [5.48, 1.49, 5.76], [7.94, 7.76, 8.49], [7.25, 2.91, 0.15], [3.32, 2.22, 0.96], [4.0, 1.6, 8.57], [9.83, 5.36, 9.61], [4.32, 2.99, 3.6], [5.81, 3.52, 7.72], [8.17, 3.73, 8.28], [9.83, 1.45, 8.75], [8.08, 5.57, 1.18], [6.54, 5.24, 9.47], [7.16, 3.05, 4.95], [3.36, 0.2, 2.99], [3.78, 4.38, 9.22], [7.05, 5.51, 6.97], [5.53, 8.18, 10.37], [1.38, 0.76, 7.48], [0.61, 1.51, 5.25], [1.63, 4.88, 8.21], [0.75, 4.21, 4.47], [2.56, 8.13, 7.03], [0.49, 9.73, 9.3], [6.82, 7.64, 5.08], [9.66, 7.93, 0.01], [9.85, 4.82, 6.56], [4.83, 9.18, 7.48], [1.59, 2.34, 2.65], [4.67, 6.77, 6.81], [7.18, 0.33, 8.93], [9.23, 2.43, 3.26], [4.17, 8.54, 5.15], [9.78, 7.31, 5.37], [1.54, 6.51, 5.03], [0.3, 6.46, 2.34], [2.91, 0.54, 5.64], [2.55, 6.43, 10.06], [1.65, 1.41, 9.83], [0.86, 9.53, 5.61], [3.15, 5.39, 3.23], [8.18, 7.99, 2.64], [5.07, 5.26, 1.26], [8.36, 1.45, 6.41]], "P": [[0.69, 0.69, 8.88], [1.44, 0.42, 5.91], [6.87, 4.53, 8.14], [2.41, 4.98, 9.53], [4.01, 8.15, 6.63]], "Zn": [[4.36, 0.55, 6.95], [0.5, 6.48, 0.39], [6.41, 8.92, 8.79], [8.32, 8.11, 6.3], [9.16, 9.17, 1.42], [2.6, 4.65, 5.05], [9.11, 3.57, 10.08], [1.85, 9.78, 1.75], [4.52, 6.62, 0.11], [8.75, 3.29, 6.43], [8.14, 6.58, 9.99]]}}, "density": {"method": "The volume that VASP's r²SCAN+rVV10 gave after the learned potential's quench.", "known_error": "It was 4% from the measured density (root mean square) in 45 oxide glasses and dense films.", "g_per_cm3": 3.51}, "thermal_conductivity": {"method": "Calculated by the harmonic theory of Allen and Feldman, in r²SCAN+rVV10 without spin, by our plane-wave PAW DFT code. That relaxed the cell's atoms again at its volume, to 0.003 eV/Å, and found its force constants by perturbation theory, at 500 eV and Γ. They were interpolated to 4×4×4 wavevectors, with the long-ranged forces of the Born charges. A mode's diffusivity sums its couplings to the others by the heat flux, and we gave that sum's delta function a Gaussian's standard deviation of 1.4 meV, which is four spacings of the lower half of the modes. The modes have Bose–Einstein statistics, and the structure is frozen at every temperature. Anharmonicity, the long free paths of sound waves, any electrons' heat and a film's interfaces are left out.", "known_error": "It usually reads low, and it failed its check on films. For about 55 bulk oxide glasses at room temperature, it gave a median 0.8 of the measured value, and 0.65 to 1.1 for eight in ten. About a quarter of those were measured as diffusivities, which we multiplied by our own heat capacities. For 19 oxide and nitride films the median was 0.8 too, but that range was 0.5 to 1.6, and it predicted the changes between one laboratory's films no better than assuming none. In–Zn and In–Ga–Zn oxides read 0.45 to 0.75, and no oxide of Hf or Zr could be checked. Other temperatures are nearly unchecked, and the cold values can be much lower still, as Si₃N₄'s was at 100 K.", "at_300_k_w_per_m_k": 0.931, "along_x_y_and_z_at_300_k_w_per_m_k": [0.93, 0.98, 0.882], "by_temperature_w_per_m_k": {"100 K": 0.427, "150 K": 0.618, "200 K": 0.757, "250 K": 0.858, "300 K": 0.931, "400 K": 1.03, "500 K": 1.08, "600 K": 1.11}}, "dielectric_response": {"method": "Perturbation theory in r²SCAN+rVV10 by our DFT code, on a shifted 2×2×2 mesh, with the ions' part from the harmonic modes at Γ. One soft mode can dominate that part in a cell.", "known_error": "These weren't themselves checked against measurements. In 356 oxide cells both constants were a median 2% above those of a method in VASP, whose static constant erred by about 25% against measured oxides. That one was 1.6 to 1.8 times too high for five of nine films with much La or Zr, and only 0.4 to 0.6 of the four highest measured constants, those of Nb₂O₅, SrTa₂O₆, LaLuO₃ and a bismuth borate.", "electronic_dielectric_constant": 2.85, "static_dielectric_constant": 7.61, "mean_born_charges_e": {"Al": 2.73, "O": -1.78, "P": 3.56, "Zn": 2.05}}, "run_times": ["r²SCAN+rVV10 relaxation, perturbation theory with a field and Allen–Feldman sums in our DFT code (97 atoms): 357 s on 16 vCPUs (AMD EPYC)."]}